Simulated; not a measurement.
{"formula": "Rb3(B12H12)Br", "space_group": "R-3m", "property": "refractive index and optical absorption", "method": {"name": "r²SCAN by independent particles, moved to HSE06's gap, without excitons, local fields, phonons or spin–orbit coupling", "program": "dft", "known_error": "In our tests on 54 crystals with direct gaps over 1.2 eV, it missed the refractive index measured below the gap by 3% on average, while Abbe numbers were about a quarter too high, and absorption near the edge was often only half the measured."}, "notes": ["The onsets rest on HSE06's gap, which is too narrow in such halides, and leave out excitons, which lower a real edge and so take back part of that error. In our tests on five, that gap lay from 1.5 eV under the measured edge of absorption to 0.3 above it.", "The remaining notes are on the crystal's structure and ground state.", "The gap in r²SCAN is typically 20 to 30% too narrow, by our tests."], "caution": "Some of these results are doubtful; see the notes after them.", "structure": {"cell": {"a": 10.175, "c": 11.386}, "sites": [["Rb", "9d", 0.5, 0, 0.5], ["B", "18h", 0.058, 0.942, 0.3822], ["B", "18h", 0.0941, 0.9059, 0.528], ["H", "18h", 0.0991, 0.9009, 0.2988], ["H", "18h", 0.1608, 0.8392, 0.5493], ["Br", "3a", 0, 0, 0]], "relaxed_in": "r²SCAN", "starting_structure": "a calculated one from the Materials Project"}, "values": {"refractive_index_at_long_wavelengths": 1.76, "electronic_permittivity": 3.08, "refractive_index_at_589_nm": 1.78, "birefringence_at_long_wavelengths": 0.006, "birefringence_at_589_nm": 0.006, "abbe_number": 42, "onset_of_direct_absorption_at_1_per_μm_eV": 6.25, "onset_above_band_gap_eV": 0.14, "onset_of_direct_absorption_at_10_per_μm_eV": 7.24, "direct_absorption_at_589_nm_per_μm": 0, "efficiency_of_an_ideal_solar_cell_0.5_μm_thick_by_direct_absorption_percent": 0.0}, "ground_state": {"method": "r²SCAN", "program": "dft", "energy_above_hull_meV_per_atom": 0, "magnetic_order": "none"}, "notes_on_the_results": {"notes": ["Every transition is moved up by 0.67 eV, which makes the least direct gap 6.15 eV, as in HSE06. The band gap in HSE06 is 6.11 eV, and without phonons nothing is absorbed between the two.", "The transition across r²SCAN's least direct gap, at Γ, is weak: its Kane energy 2|p|²/m is 0.83 eV, as a mean over polarisations (0.00 across c and 2.5 along c). The first transition at that point whose mean Kane energy is 1 eV or more lies 0.08 eV higher.", "The polarisations' onsets lie close together: their spread, from where one reaches 1 per μm to where all do, is 0.04 eV.", "Up to 13 eV, the mean ε₂, smoothed, has peaks of 9.3 at 8.2 eV and 5.4 at 10.6 eV.", "Spin–orbit coupling, which is left out, narrows the least direct gap by 0.12 eV, and may move the onsets by as much."]}, "run_times": {"this_property": ["HSE06 single point with band energies (28 atoms, 3×3×3 k-mesh, bands at 4 k-points): 43 s on 16 vCPUs (AMD EPYC).", "r²SCAN single point with independent-particle optics, 2 runs (28 atoms, 54 k-points): 17 s (1 k-point for the optics, 50 empty bands) and 7.0 min (77 empty bands) on 4 vCPUs (AMD EPYC).", "Together these used 41 vCPU-minutes."]}}